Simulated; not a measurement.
{"formula": "LiAg2In", "space_group": "Fm-3m", "property": "orbital make-up of the electronic states", "method": {"name": "r²SCAN, with Löwdin's projections of the states", "program": "our DFT code", "known_error": "In our tests on 61 crystals, our DFT code and VASP agreed within 0.05 eV on a centre and 1 point on a share nine times in ten, but another choice of orbitals often changes a share by 10 to 60% of itself, and typically moves a centre by 0.1 eV, or by 0.3 for an early metal's d and 0.7 for a metal's p."}, "notes": ["Our DFT code projects the states on free atoms' orbitals, made orthogonal by Löwdin's method, and our own script averages over energy, so counts and shares are approximate.", "A shell's centre is the mean energy of the middle 80% of its filled states, over all its element's atoms, and its marks are the means around their 10% and 90% points. Its count includes its share of the bonds, so a formally empty shell has one too.", "Energies are from the Fermi level, and states are counted down to −12 eV, or −17 for In 5s and In 5p. A shell may have gaps between its marks, so its centre is a mean and needn't be a level. Weight in a distant band can pull a mark far out, and the centre too.", "Densities of states are of both spins, and are converged to about 5%, except beside narrow peaks and in dips. Those at the Fermi level are averaged over about 0.1 eV, so beside a steep edge they take in its tail.", "The rest of the states lies in shells that aren't named, such as most elements' outer s, or in no orbital, as between the atoms. Most metals' empty p shells aren't projected on, so their neighbours' counts and shares take in part of that weight.", "These states are calculated without spin–orbit coupling, which would split In 5p."], "structure": {"cell": {"a": 6.571}, "sites": [["Li", "4a", 0, 0, 0], ["Ag", "8c", 0.25, 0.25, 0.25], ["In", "4b", 0.5, 0.5, 0.5]], "relaxed_in": "r²SCAN", "starting_structure": "a measured one from the Crystallography Open Database"}, "values": {"filled_shells": {"Ag 4d": {"electrons_per_atom": 9.8, "centre_eV": -5.1, "lower_mark_eV": -5.8, "upper_mark_eV": -4.3}, "In 5s": {"electrons_per_atom": 1.4, "centre_eV": -5.97, "lower_mark_eV": -7.9, "upper_mark_eV": -1.4}, "In 5p": {"electrons_per_atom": 2.8, "centre_eV": -2.64, "lower_mark_eV": -5.8, "upper_mark_eV": -0.4}}, "states_at_the_fermi_level_per_eV_per_atom": 0.27, "mean_states_per_eV_per_atom_in_ranges_from_the_fermi_level": {"−1.5 to 0 eV": 0.3, "−0.3 to 0 eV": 0.28, "0 to 0.3 eV": 0.26, "0 to 1.5 eV": 0.22}, "shares_at_the_fermi_level_percent": {"In 5p": 60, "Ag 4d": 9, "In 5s": 7, "the rest": 24}, "states_at_the_fermi_level_per_eV_per_atom_of_its_element": {"Ag 4d": 0.051, "In 5s": 0.079, "In 5p": 0.64}}, "ground_state": {"method": "r²SCAN", "program": "our DFT code", "energy_above_hull_meV_per_atom": 0, "magnetic_order": "none"}, "notes_on_the_results": {"notes": ["Within 1.5 eV of the Fermi level the density of states, per eV and atom and averaged over about 0.1 eV, is highest (0.33) at −1.20 eV. Within 1.5 eV of the Fermi level it is lowest (0.17) at the upper end of that range."]}, "run_times": {"this_property": ["Our DFT code, r²SCAN single point with density of states (4 atoms, 9×9×9 k-mesh, 17×17×17 k-mesh for the density of states): 8 s on 4 vCPUs (AMD EPYC)."]}}